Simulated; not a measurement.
{"formula": "Na2YbMoO4(PO4)", "space_group": "Ibca", "property": "Bader charges", "method": {"name": "r²SCAN, with Bader's analysis of the density", "program": "our DFT code", "known_error": "In our tests on over 100 crystals, our DFT code's and VASP's mean charges of an element differed by 0.01 e in the median, and by about 0.3 e at most, in perchlorates, where our DFT code's match a calculation with all the electrons."}, "notes": ["Sites are numbered by element in the order of the structure's list, and are given only where an element's atoms differ by 0.05 e or more.", "A Bader charge is not an oxidation state: in a salt it's usually smaller, and in an alloy it also counts how the atoms share the space.", "Our own script averages the atoms' charges, and gives any maximum of the density on a bond between two like atoms of a non-metal or metalloid to those atoms.", "The values leave out spin–orbit coupling.", "The remaining notes are on the crystal's structure and ground state.", "r²SCAN binds trivalent Yb too weakly, by about 0.6 eV for each Yb atom beyond its usual error, and divalent YbCl₂ by 0.4, in our tests against measurement. It also puts Yb's filled 4f levels too high, which narrows the gap of a compound of divalent Yb or closes it.", "Beside the open 4f shell of trivalent Ce, Eu or Yb, the gap in r²SCAN usually opens at the 4f levels, and was 4 to 8 times too narrow in our tests on five oxides.", "With spin–orbit coupling a gap in r²SCAN is usually too narrow, so it needn't be nearer the real one than the gap without.", "r²SCAN can choose the wrong magnetic order, or give one to a crystal that really has none."], "caution": "The crystal's structure or ground state is in some doubt; see the notes after the results.", "structure": {"cell": {"a": 6.806, "b": 12.002, "c": 17.918}, "sites": [["Na", "16f", 0.0085, 0.0577, 0.1535], ["Yb", "8d", 0.25, 0.3217, 0], ["Mo", "8e", 0, 0.25, 0.3231], ["P", "8d", 0.25, 0.0686, 0], ["O", "16f", 0.0422, 0.1302, 0.7694], ["O", "16f", 0.0737, 0.1487, 0.0079], ["O", "16f", 0.2116, 0.2256, 0.3797], ["O", "16f", 0.2375, 0.0078, 0.5684]], "relaxed_in": "r²SCAN", "starting_structure": "a calculated one from the Materials Project"}, "values": {"mean_charges_e": {"Na": 0.91, "Yb": 2.25, "Mo": 2.71, "P": 3.88, "O": -1.33}, "charges_of_unlike_sites_e": {"O1": -1.07, "O2": -1.56, "O3": -1.12, "O4": -1.58}, "mean_basin_volumes_Å3": {"Na": 9.8, "Yb": 11.5, "Mo": 11.2, "P": 2.7, "O": 17.1}}, "ground_state": {"method": "r²SCAN", "program": "our DFT code", "energy_above_hull_meV_per_atom": 14, "magnetic_order": "ferromagnetic", "kind_of_order_is_decided_in_this_method": false}, "notes_on_the_results": {"notes": ["The remaining notes are on the crystal's structure and ground state.", "The magnetic order is undecided, since the lowest states are too close to rank with confidence.", "The ground state's band edges weren't searched for again with spin–orbit coupling, so its gap with that may be too wide."]}, "run_times": {"this_property": ["Our DFT code, r²SCAN single point with Bader charges (52 atoms, 72 k-points, spin-polarised): 3.2 min on 16 vCPUs (AMD EPYC)."]}}